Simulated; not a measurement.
{"formula": "Sc6C2O3N", "space_group": "C2/m", "property": "orbital make-up of the electronic states", "method": {"name": "r²SCAN, with Löwdin's projections of the states", "program": "our DFT code", "known_error": "In our tests on 61 crystals, our DFT code and VASP agreed within 0.05 eV on a centre and 1 point on a share nine times in ten, but another choice of orbitals often changes a share by 10 to 60% of itself, and typically moves a centre by 0.1 eV, or by 0.3 for an early metal's d and 0.7 for a metal's p."}, "notes": ["Our DFT code projects the states on free atoms' orbitals, made orthogonal by Löwdin's method, and our own script averages over energy, so counts and shares are approximate.", "A shell's centre is the mean energy of the middle 80% of its filled states, over all its element's atoms, and its marks are the means around their 10% and 90% points. Its count includes its share of the bonds, so a formally empty shell has one too.", "What a shell has below the lowest energy that is counted, as in the 2s bands of N, O and F, is left out, so its count can be short.", "Energies are from the Fermi level, and states are counted down to −12 eV. A shell may have gaps between its marks, so its centre is a mean and needn't be a level. Weight in a distant band can pull a mark far out, and the centre too.", "Densities of states are of both spins, and are converged to about 5%, except beside narrow peaks and in dips. Those at the Fermi level are averaged over about 0.1 eV, so beside a steep edge they take in its tail.", "The rest of the states lies in shells that aren't named, such as most elements' outer s, or in no orbital, as between the atoms. Most metals' empty p shells aren't projected on, so their neighbours' counts and shares take in part of that weight.", "The d shell of Sc is wide enough to take in part of the neighbours' states, so its weight in the filled states and at the Fermi level can be too high."], "structure": {"cell": {"a": 5.553, "b": 9.621, "c": 5.554, "beta": 109.44}, "sites": [["Sc", "4i", 0.2462, 0, 0.2391], ["Sc", "8j", 0.2465, 0.3333, 0.2397], ["C", "4g", 0, 0.1668, 0], ["O", "2c", 0, 0, 0.5], ["O", "4h", 0, 0.3341, 0.5], ["N", "2b", 0, 0.5, 0]], "relaxed_in": "r²SCAN", "starting_structure": "a calculated one from the Alexandria database"}, "values": {"filled_shells": {"Sc 3d": {"electrons_per_atom": 1.6, "centre_eV": -3.83, "lower_mark_eV": -7.9, "upper_mark_eV": -1.2}, "C 2p": {"electrons_per_atom": 3.5, "centre_eV": -2.55, "lower_mark_eV": -3.8, "upper_mark_eV": -1.9}, "O 2p": {"electrons_per_atom": 5.0, "centre_eV": -6.09, "lower_mark_eV": -6.9, "upper_mark_eV": -5.0}, "N 2p": {"electrons_per_atom": 4.3, "centre_eV": -4.1, "lower_mark_eV": -4.9, "upper_mark_eV": -3.1}}, "states_at_the_fermi_level_per_eV_per_atom": 0.15, "mean_states_per_eV_per_atom_in_ranges_from_the_fermi_level": {"−1.5 to 0 eV": 0.056, "−0.3 to 0 eV": 0.12, "0 to 0.3 eV": 0.17, "0 to 1.5 eV": 0.28}, "shares_at_the_fermi_level_percent": {"Sc 3d": 87, "C 2p": 5, "O 2p": 5, "N 2p": 2, "the rest": 2}, "states_at_the_fermi_level_per_eV_per_atom_of_its_element": {"Sc 3d": 0.25, "C 2p": 0.043, "O 2p": 0.027, "N 2p": 0.027}}, "ground_state": {"method": "r²SCAN", "program": "our DFT code", "energy_above_hull_meV_per_atom": 0, "magnetic_order": "none"}, "notes_on_the_results": {"notes": ["Within 1.5 eV of the Fermi level the density of states, per eV and atom and averaged over about 0.1 eV, is highest (0.38) at +1.35 eV. Unaveraged, it is under 0.002, as in a gap or a very light band, from about −1.44 to −1.09 eV."]}, "run_times": {"this_property": ["Our DFT code, r²SCAN single point with density of states (12 atoms, 448 k-points, 2,548-point k-mesh for the density of states): 37 s on 16 vCPUs (AMD EPYC)."]}}